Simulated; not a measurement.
{"material": "amorphous SiO₂/largely crystalline HfO₂ with an oxide layer of 50% In and 50% Th", "family": "dipole layers between amorphous silica and largely crystalline hafnia", "design": {"dopant": "Th", "codopant": "In", "share": 50}, "added_cations_1e14_per_cm2": {"In": 3.63, "Th": 3.63}, "method": "Learned potentials made this structure. NEP89 quenched the two films, and PET-MAD relaxed them, and then, with every mass set to 25 u, melted the middle of the stack at 5000 K, held it at 3200 K for 4.5 ps, cooled it to 1400 K in 9 ps and then to 100 K, and relaxed it. r²SCAN at 500 eV (PAW, Γ point, dipole correction) then relaxed it for up to 12 steps, towards 0.12 eV/Å. Atoms tagged 0 stayed where the potentials put them, and those tagged 2 moved as one body. The undoped stacks' and crystalline oxides' values were calculated beforehand in the DFT code, with the same PAW files. A threshold shift is the vacuum step of a blank, which is the same stack with a layer of HfO₂, less this stack's.", "check_against_measurements": "This method missed its check: for six elements, differences between mean shifts were 0.32 V off, where 0.25 was allowed and predicting no change gives 0.44. That supports a large change's direction, and not its size. The other quantities are unchecked. No measured shift was compared for In. No measured shift was compared for Th.", "limits": "There is no silicon channel, gate metal or fixed charge, and the layer was put at the interface by hand. The potentials have no explicit long-range electrostatics. PET-MAD's energies favour large dipoles more than r²SCAN's do, so it probably exaggerates differences between layers. The slab's free faces can set its gap. The melt's height is fixed by an assumed volume for each oxide, which the added thickness mostly repeats.", "note": "This is one small glass. Its step scatters from glass to glass by 0.6 to 1.2 V, depending on the layer, so only the mean of many is a prediction. A state's shares are as the DFT code divides it among the atoms, and another division would give other shares.", "zero_of_the_shifts": "The blank only adds HfO₂ to HfO₂, which should shift nothing, yet its vacuum step lies 0.26 ± 0.05 V from that of the stack with no layer, for an unknown cause. So the zero of these shifts is unsure by about that much, and those from the blank were mostly more negative than the measured ones. This layer's mean shift is negative from the blank and positive from the stack with no layer, so the calculation doesn't show which way it moves a threshold.", "threshold_shift_of_all_cells_V": {"mean": -0.2, "standard_error": 0.065, "cells": 126, "mean_from_the_stack_with_no_layer": 0.063}, "r2SCAN": {"vacuum_step_hafnia_less_silica_eV": -1.105, "slab_gap_eV": 3.777, "highest_filled_state_shares": {"Si": 0.0, "O": 0.93, "Hf": 0.02, "Th": 0.03, "In": 0.01}, "lowest_empty_state_shares": {"Si": 0.02, "O": 0.58, "Hf": 0.06, "Th": 0.06, "In": 0.29}, "threshold_shift_V": -0.496, "largest_force_left_eV_per_angstrom": 0.05, "dopants": {"In": {"effective_coordination_number": 4.61, "oxygen_bond_angstrom": 2.107, "share_of_its_oxygens_on_Si": 0.33, "share_of_its_oxygens_on_Hf": 0.47}, "Th": {"effective_coordination_number": 4.91, "oxygen_bond_angstrom": 2.3, "share_of_its_oxygens_on_Si": 0.28, "share_of_its_oxygens_on_Hf": 0.56}}, "Si_O_Si_bridges": 43, "oxygens_on_one_Si": 10, "O_O_bonds": 0}, "structure_from_the_learned_potentials": {"cell_angstrom": [10.5, 10.5, 29.0], "elements": "Si Si Si Si O Si O O O O O O O O Si O Si O O O O Si Si O Si O Si Si O Si O Si O O Si O O Si Si O Si O O O Si O Si O O O O O O O O Si O O O Si O O O O O O Si O O O Si O O O O Hf Hf Hf O O Hf O Hf O Hf O O Hf O O Hf Hf O O Hf Hf O O Hf Hf O O O O Hf O O Hf O Hf O O Hf O O O O O O O Hf O O O O Hf Hf O O O O O Hf Hf O O O O O O O O Hf Hf O O Th O O O O O O O In O Th Th O Th O O In O In In", "tags": "1011010101001010100110011001000000101001000111001101111100101101010111101222222221111221111221211111112211122121212122121112112122111222121222221111111111111111111111", "positions_angstrom": [[7.728, 8.959, 15.043], [0.029, 0.477, 6.079], [4.37, 1.242, 10.917], [1.434, 1.07, 9.776], [0.359, 4.674, 5.44], [9.339, 2.516, 10.938], [9.82, 3.483, 7.462], [7.398, 7.565, 10.785], [0.684, 6.24, 7.65], [8.558, 1.461, 11.791], [0.181, 1.954, 5.428], [3.672, 9.9, 7.732], [10.398, 7.486, 9.903], [10.15, 7.222, 5.451], [4.557, 3.851, 9.369], [7.643, 7.976, 5.529], [10.316, 6.133, 9.0], [6.54, 6.491, 7.327], [8.519, 3.264, 5.159], [4.907, 10.45, 10.039], [1.362, 8.13, 12.102], [5.299, 6.483, 8.339], [2.772, 0.63, 7.13], [4.389, 4.559, 12.534], [7.991, 9.062, 10.974], [7.267, 3.893, 7.382], [9.726, 9.904, 8.6], [3.166, 4.955, 11.593], [4.418, 3.445, 7.831], [9.18, 8.419, 5.956], [9.658, 9.838, 5.28], [4.358, 3.107, 6.26], [4.987, 6.878, 5.248], [2.139, 1.494, 8.358], [0.265, 4.925, 11.628], [1.559, 10.446, 6.288], [3.833, 8.65, 12.656], [0.732, 6.16, 6.02], [6.57, 6.749, 5.739], [5.15, 7.978, 9.003], [3.713, 6.039, 5.911], [9.44, 8.628, 7.575], [3.912, 6.239, 7.515], [5.052, 2.529, 10.14], [4.193, 9.292, 9.157], [3.399, 6.558, 11.305], [8.556, 4.02, 8.336], [9.779, 0.637, 7.524], [4.892, 1.383, 12.444], [10.07, 6.276, 12.216], [2.232, 6.563, 5.518], [0.298, 2.071, 10.35], [5.452, 5.258, 9.426], [9.386, 8.914, 11.841], [8.473, 3.175, 9.713], [10.392, 7.732, 11.53], [7.074, 5.351, 5.088], [8.817, 5.601, 8.66], [9.717, 3.75, 12.038], [9.993, 3.36, 5.851], [0.445, 5.019, 10.025], [2.707, 1.117, 10.821], [3.708, 4.437, 5.563], [0.61, 10.161, 9.471], [3.584, 1.677, 6.172], [1.721, 4.698, 12.284], [7.146, 3.866, 5.757], [3.179, 4.245, 10.136], [2.93, 8.779, 10.049], [8.45, 9.868, 9.613], [2.863, 8.102, 11.506], [5.812, 2.971, 5.527], [0.811, 0.676, 16.769], [0.749, 6.618, 23.859], [7.752, 6.618, 23.852], [4.252, 10.499, 22.381], [6.001, 2.664, 23.482], [7.751, 0.001, 22.383], [6.001, 4.134, 22.089], [9.504, 6.663, 21.896], [9.5, 2.663, 23.488], [0.026, 3.076, 19.036], [4.613, 9.262, 18.506], [5.22, 2.949, 18.675], [9.8, 7.158, 16.132], [6.002, 6.662, 21.896], [9.502, 4.134, 22.097], [4.345, 4.16, 17.448], [6.892, 2.745, 14.08], [1.192, 8.115, 16.49], [7.861, 9.596, 18.346], [7.752, 5.249, 22.378], [7.747, 3.811, 23.909], [9.352, 8.584, 19.302], [0.752, 5.251, 22.384], [5.947, 6.714, 16.028], [4.272, 5.316, 20.296], [2.605, 2.558, 18.186], [2.558, 6.391, 19.714], [2.484, 1.243, 19.671], [7.029, 5.602, 13.232], [4.276, 0.426, 20.213], [2.498, 1.415, 21.899], [2.5, 9.387, 22.098], [9.26, 1.8, 19.817], [0.706, 0.35, 19.983], [4.474, 6.724, 14.607], [0.749, 0.001, 22.384], [6.003, 1.411, 21.898], [5.903, 6.514, 19.772], [2.498, 6.665, 21.9], [0.778, 5.475, 20.294], [4.251, 5.25, 22.38], [6.436, 8.321, 19.125], [4.253, 6.616, 23.854], [9.093, 8.219, 14.604], [9.5, 9.386, 22.092], [4.252, 3.809, 23.907], [9.497, 9.352, 16.99], [6.002, 9.383, 22.092], [6.146, 1.594, 19.756], [7.752, 0.18, 20.261], [7.815, 5.874, 20.156], [0.751, 1.369, 23.859], [9.908, 5.996, 17.901], [9.678, 6.686, 19.778], [2.501, 2.663, 23.484], [2.737, 10.227, 18.252], [7.75, 9.06, 23.909], [0.748, 9.061, 23.91], [3.495, 10.389, 15.189], [0.07, 5.526, 15.335], [0.688, 9.381, 18.118], [2.5, 7.914, 23.486], [4.252, 9.058, 23.908], [0.751, 3.811, 23.912], [7.667, 2.84, 20.077], [7.751, 1.368, 23.858], [4.503, 8.208, 16.814], [4.25, 1.367, 23.853], [2.501, 4.136, 22.095], [9.501, 1.414, 21.902], [6.002, 7.912, 23.482], [9.5, 7.912, 23.482], [4.051, 7.806, 19.736], [2.646, 5.296, 17.933], [3.056, 8.361, 15.008], [5.504, 5.882, 17.902], [5.564, 4.634, 15.82], [6.011, 0.217, 18.208], [1.249, 7.839, 19.279], [6.454, 8.264, 14.315], [7.938, 6.07, 15.883], [3.539, 3.079, 15.744], [9.374, 0.951, 16.086], [9.622, 2.991, 15.811], [5.87, 7.186, 12.387], [0.634, 4.138, 17.28], [7.881, 0.088, 14.821], [8.458, 4.452, 14.39], [8.654, 1.019, 18.056], [7.238, 8.55, 16.587], [6.93, 0.975, 12.962], [6.861, 9.664, 11.965], [4.935, 3.459, 14.16], [2.738, 1.277, 16.406]]}, "structure_after_r2SCAN": {"cell_angstrom": [10.5, 10.5, 29.0], "elements": "Si Si Si Si O Si O O O O O O O O Si O Si O O O O Si Si O Si O Si Si O Si O Si O O Si O O Si Si O Si O O O Si O Si O O O O O O O O Si O O O Si O O O O O O Si O O O Si O O O O Hf Hf Hf O O Hf O Hf O Hf O O Hf O O Hf Hf O O Hf Hf O O Hf Hf O O O O Hf O O Hf O Hf O O Hf O O O O O O O Hf O O O O Hf Hf O O O O O Hf Hf O O O O O O O O Hf Hf O O Th O O O O O O O In O Th Th O Th O O In O In In", "tags": "1011010101001010100110011001000000101001000111001101111100101101010111101222222221111221111221211111112211122121212122121112112122111222121222221111111111111111111111", "positions_angstrom": [[7.949, 8.641, 14.731], [0.029, 0.477, 6.079], [4.332, 1.242, 10.884], [1.414, 1.074, 9.764], [0.359, 4.674, 5.44], [9.308, 2.488, 10.901], [9.82, 3.483, 7.462], [7.457, 7.434, 10.641], [0.684, 6.24, 7.65], [8.547, 1.443, 11.776], [0.181, 1.954, 5.428], [3.672, 9.9, 7.732], [10.435, 7.488, 9.883], [10.15, 7.222, 5.451], [4.531, 3.838, 9.359], [7.643, 7.976, 5.529], [10.32, 6.128, 8.999], [6.54, 6.491, 7.327], [8.519, 3.264, 5.159], [4.867, 10.464, 10.012], [1.363, 8.211, 12.069], [5.299, 6.483, 8.339], [2.772, 0.63, 7.13], [4.379, 4.53, 12.312], [7.958, 8.955, 10.863], [7.267, 3.893, 7.382], [9.726, 9.904, 8.6], [3.069, 4.877, 11.466], [4.418, 3.445, 7.831], [9.18, 8.419, 5.956], [9.658, 9.838, 5.28], [4.358, 3.107, 6.26], [4.987, 6.878, 5.248], [2.139, 1.494, 8.358], [0.254, 4.89, 11.601], [1.559, 10.446, 6.288], [3.938, 8.472, 12.465], [0.732, 6.16, 6.02], [6.57, 6.749, 5.739], [5.151, 7.974, 9.013], [3.713, 6.039, 5.911], [9.44, 8.628, 7.575], [3.912, 6.239, 7.515], [5.04, 2.53, 10.138], [4.182, 9.286, 9.146], [3.166, 6.468, 11.132], [8.556, 4.02, 8.336], [9.779, 0.637, 7.524], [4.855, 1.378, 12.413], [10.144, 6.271, 12.172], [2.232, 6.563, 5.518], [0.27, 2.074, 10.311], [5.412, 5.266, 9.455], [9.336, 8.886, 11.774], [8.435, 3.159, 9.695], [10.399, 7.741, 11.511], [7.074, 5.351, 5.088], [8.817, 5.601, 8.66], [9.685, 3.73, 11.988], [9.993, 3.36, 5.851], [0.436, 4.99, 10.0], [2.673, 1.122, 10.823], [3.708, 4.437, 5.563], [0.601, 10.161, 9.473], [3.584, 1.677, 6.172], [1.694, 4.543, 12.245], [7.146, 3.866, 5.757], [3.088, 4.164, 10.014], [2.887, 8.766, 9.97], [8.424, 9.85, 9.563], [2.83, 8.042, 11.4], [5.812, 2.971, 5.527], [1.142, 0.279, 16.323], [1.052, 6.3, 23.498], [8.056, 6.299, 23.491], [4.555, 10.181, 22.02], [6.304, 2.345, 23.121], [8.055, -0.318, 22.022], [6.304, 3.816, 21.728], [9.807, 6.344, 21.535], [9.804, 2.345, 23.128], [0.322, 2.738, 18.596], [4.906, 8.972, 18.231], [5.541, 2.615, 18.264], [10.039, 6.815, 15.793], [6.306, 6.343, 21.535], [9.805, 3.816, 21.737], [4.596, 3.887, 17.15], [6.868, 2.412, 14.035], [1.431, 7.768, 16.16], [8.144, 9.277, 18.011], [8.055, 4.93, 22.018], [8.051, 3.493, 23.548], [9.644, 8.252, 18.951], [1.055, 4.932, 22.024], [6.135, 6.456, 15.714], [4.567, 4.976, 19.929], [2.926, 2.242, 17.89], [2.848, 6.076, 19.372], [2.771, 0.902, 19.331], [7.05, 5.218, 12.986], [4.58, 0.094, 19.86], [2.801, 1.096, 21.538], [2.804, 9.069, 21.737], [9.585, 1.494, 19.446], [0.983, 0.037, 19.637], [4.625, 6.513, 14.313], [1.053, -0.317, 22.024], [6.306, 1.093, 21.538], [6.204, 6.205, 19.43], [2.801, 6.347, 21.54], [1.08, 5.147, 19.949], [4.555, 4.931, 22.019], [6.721, 8.012, 18.804], [4.556, 6.298, 23.494], [9.327, 7.923, 14.304], [9.804, 9.067, 21.732], [4.555, 3.49, 23.546], [9.759, 9.037, 16.645], [6.305, 9.065, 21.731], [6.464, 1.296, 19.393], [8.051, -0.129, 19.908], [8.114, 5.554, 19.8], [1.054, 1.05, 23.499], [10.188, 5.654, 17.545], [9.988, 6.353, 19.414], [2.804, 2.344, 23.124], [2.996, 9.884, 17.937], [8.053, 8.741, 23.548], [1.051, 8.742, 23.549], [3.991, 10.214, 14.969], [0.23, 5.172, 14.994], [0.953, 9.047, 17.782], [2.803, 7.595, 23.125], [4.555, 8.74, 23.548], [1.055, 3.493, 23.551], [7.982, 2.529, 19.701], [8.055, 1.05, 23.497], [4.746, 7.914, 16.536], [4.554, 1.048, 23.493], [2.805, 3.817, 21.735], [9.804, 1.096, 21.541], [6.305, 7.593, 23.121], [9.804, 7.594, 23.121], [4.351, 7.487, 19.432], [2.898, 5.006, 17.598], [3.303, 8.222, 14.798], [5.761, 5.585, 17.576], [5.732, 4.374, 15.477], [6.314, -0.098, 17.874], [1.527, 7.505, 18.928], [6.694, 7.922, 13.994], [8.126, 5.801, 15.616], [3.554, 2.956, 15.446], [9.673, 0.598, 15.738], [9.841, 2.642, 15.5], [5.892, 6.814, 12.161], [0.941, 3.824, 16.834], [8.083, -0.232, 14.536], [8.428, 4.056, 14.262], [8.966, 0.688, 17.713], [7.462, 8.248, 16.271], [6.94, 0.726, 12.887], [6.774, 9.561, 11.761], [4.956, 3.236, 13.831], [3.043, 1.033, 16.101]]}, "run_times": ["melt and quench of 2 cells with the learned potential PET-MAD, 64 runs (166 atoms): 2,127 to 7,478 s each on 4 vCPUs (AMD EPYC, Intel Xeon).", "r²SCAN relaxation, 128 runs (166 atoms): 109 to 1,569 s each on 16 vCPUs (AMD EPYC, Intel Xeon).", "HSE06 single point, 4 runs (166 atoms): 486 to 1,029 s each on 16 vCPUs (AMD EPYC, Intel Xeon)."]}